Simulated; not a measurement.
{"series": "Mg adatoms on faces of Pd", "what_changes": "the face", "about": "These values are gathered from the members' own records, and the series may have further members that aren't given here. A pair of members is compared in the methods that have both. The methods disagree on it if two put it in opposite orders, each by more than any stated margin, and it's otherwise too close to tell if one is within that margin. Signs are counted likewise. A percentage is null where the mean size is within the margin. Agreement between methods doesn't show that they're right.", "quantities": [{"quantity": "barrier for hopping, in the easiest direction, in eV", "methods_and_checks": ["Plane-wave PAW in the DFT code. Sites and paths were searched on a learned potential that was corrected to each member's first method, and were converged in every semilocal one, while any hybrid's values are single points. A barrier for hopping is the highest saddle on the lowest route that was found from the adatom's lowest site to a copy of it, less that site's energy. On flat faces, mostly of metals, r²SCAN+rVV10's barriers have a median error of 26% against 87 measurements, which misses our mark of 20%."], "members": [{"member": "Pd(100)", "note": "Its own record lists a doubt.", "PBEsol": 0.643, "r²SCAN+rVV10": 0.648, "RPBE": 0.614}, {"member": "Pd(111)", "note": "Its own record lists a doubt.", "PBEsol": 0.087, "r²SCAN+rVV10": 0.091, "RPBE": 0.077}], "agreement": {"margin": 0.02, "all methods": {"on_each_member's_sign": {"agree": 2, "disagree": 0}, "on_each_pair's_order": {"agree": 1, "disagree": 0}}, "r²SCAN+rVV10 against PBEsol": {"on_each_member's_sign": {"agree": 2, "disagree": 0}, "on_each_pair's_order": {"agree": 1, "disagree": 0}, "mean_difference": 0.0045, "mean_absolute_difference_as_percent_of_the_mean_size": 1.2, "mean_absolute_difference_in_changes_between_members_as_percent_of_their_mean_size": 0.2}, "RPBE against PBEsol": {"on_each_member's_sign": {"agree": 2, "disagree": 0}, "on_each_pair's_order": {"agree": 1, "disagree": 0}, "mean_difference": -0.0195, "mean_absolute_difference_as_percent_of_the_mean_size": 5.3, "mean_absolute_difference_in_changes_between_members_as_percent_of_their_mean_size": 3.4}}}, {"quantity": "adsorption energy, in eV", "methods_and_checks": ["Plane-wave PAW in the DFT code. Sites and paths were searched on a learned potential that was corrected to each member's first method, and were converged in every semilocal one, while any hybrid's values are single points. An adsorption energy is from the clean slab and the free atom, and is negative where the atom binds. Against 26 measured adsorption energies of metal atoms, nearly all on metals, r²SCAN+rVV10's median error is 26% (0.53 eV; always guessing the measured median gives 15%), and it binds too strongly in 21. That misses our mark of 10%."], "members": [{"member": "Pd(100)", "note": "Its own record lists a doubt.", "PBEsol": -3.363, "r²SCAN+rVV10": -3.404, "RPBE": -2.632}, {"member": "Pd(111)", "note": "Its own record lists a doubt.", "PBEsol": -3.016, "r²SCAN+rVV10": -3.067, "RPBE": -2.303}], "agreement": {"margin": 0.02, "all methods": {"on_each_member's_sign": {"agree": 2, "disagree": 0}, "on_each_pair's_order": {"agree": 1, "disagree": 0}}, "r²SCAN+rVV10 against PBEsol": {"on_each_member's_sign": {"agree": 2, "disagree": 0}, "on_each_pair's_order": {"agree": 1, "disagree": 0}, "mean_difference": -0.046, "mean_absolute_difference_as_percent_of_the_mean_size": 1.4, "mean_absolute_difference_in_changes_between_members_as_percent_of_their_mean_size": 2.9}, "RPBE against PBEsol": {"on_each_member's_sign": {"agree": 2, "disagree": 0}, "on_each_pair's_order": {"agree": 1, "disagree": 0}, "mean_difference": 0.722, "mean_absolute_difference_as_percent_of_the_mean_size": 22.6, "mean_absolute_difference_in_changes_between_members_as_percent_of_their_mean_size": 5.2}}}]}